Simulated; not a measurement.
{"formula": "Mg7Ag", "space_group": "I4/mmm", "property": "plasma frequency and Fermi velocity", "method": {"name": "r²SCAN", "program": "The DFT code and BoltzTraP2 26.3.1", "known_error": "In our tests on 28 metals, its plasma frequencies missed the measured ones by 13% in the median and were mostly too high, most of all in the magnets Fe and FeSn, at 1.7 and 2.6 times the measured."}, "notes": ["BoltzTraP2 interpolated the bands from 2044 irreducible k-points. The sums over the Fermi surface are at 300 K, without spin–orbit coupling. The plasma frequency is Drude's, unscreened. All electrons are taken to have one mean free path λ, which isn't calculated. Correlations that make electrons heavier are left out."], "values": {"plasma_frequency_eV": 7.61, "rms_fermi_velocity_1e5_m_per_s": 10.9, "resistivity_times_mean_free_path_1e-16_ohm_m2": 9.54, "lowest_plasma_frequency_eV": 7.59, "highest_plasma_frequency_eV": 7.66, "resistivity_times_mean_free_path_along_best_axis_1e-16_ohm_m2": 9.47, "resistivity_times_mean_free_path_along_worst_axis_1e-16_ohm_m2": 9.68}, "structure": {"cell": {"a": 4.42, "c": 17.427}, "sites": [["Mg", "2a", 0, 0, 0], ["Mg", "4e", 0, 0, 0.2484], ["Mg", "8g", 0, 0.5, 0.1181], ["Ag", "2b", 0, 0, 0.5]], "relaxed_in": "r²SCAN", "starting_structure": "a calculated one from the Alexandria database"}, "ground_state": {"method": "r²SCAN", "program": "dft", "energy_above_hull_meV_per_atom": 48, "magnetic_order": "none"}, "notes_on_the_results": {"notes": ["The plasma frequency is 7.59 eV in the ab plane and 7.66 along c, with a root mean square of 7.61. On their own k-mesh, these sums have 0.40 states per eV and atom at the Fermi level.", "The resistivity times λ is 9.47 × 10⁻¹⁶ Ω m² in the ab plane and 9.68 along c, with a harmonic mean of 9.54."]}, "run_times": {"this_property": ["r²SCAN single point with band energies, 2 runs (8 atoms, 243 k-points): 12 s (bands at 60 k-points) and 15 s (bands at 108 k-points) on 4 vCPUs (AMD EPYC).", "r²SCAN single point with band energies, 7 runs (8 atoms, 243 k-points): from 7 s (bands at 302 k-points) to 25 s (bands at 2,044 k-points) on 16 vCPUs (AMD EPYC), summing to 78 s.", "BoltzTraP2, band interpolation and Boltzmann transport, 5 runs (8 atoms, 9 bands): from 17 s (108 irreducible k-points) to 48 s (2,044 irreducible k-points) on 4 vCPUs (AMD EPYC), summing to 2.1 min.", "Together these used 31 vCPU-minutes."]}}